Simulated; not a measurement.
{"formula": "Y4Sn2N", "space_group": "I4/mmm", "property": "magnetic ground state among collinear orders", "method": {"name": "r²SCAN", "program": "dft", "known_error": "On metals with no moment on V to Ni or in an f shell in our tests, it told rightly whether a magnet has a net moment or is an antiferromagnet in 4 of 7, gave moments to 7 of 18 that have no magnetic order, and made weak magnets' moments several times too large. Its competing phases and elements may have used any of our builds. Put on one zero, their energies agreed within 0.13 meV per atom in nine of ten, but about one magnetic run in fifty ended in another state."}, "notes": ["The moments are spins alone, and a site's is that within a sphere whose radius is about 0.4 of its atom's shortest bond.", "A label such as Y1 counts that element's sites, in the structure's order.", "The values with spin–orbit coupling rest on a further run, with no atom moved and the spins started along c. All the others leave it out.", "The polarisation is averaged over about 0.1 eV."], "caution": "Some of these results are doubtful; see the notes after them.", "values": {"magnetic_order": "ferromagnetic", "kind_of_order_is_decided_in_this_method": false, "net_moment_μB_per_formula_unit": 0.59, "magnetisation_T": 0.039, "site_moments_μB": {"Y1": 0.04, "Y2": 0.06}, "spin_polarisation_at_fermi_level_percent": 49, "with_spin_orbit": {"net_spin_moment_μB_per_formula_unit": 0.79}, "without_it_on_the_same_k_points": {"net_spin_moment_μB_per_formula_unit": 0.81}, "list_of_orders": [{"order": "parallel spins", "energy_meV_per_magnetic_atom": 0}, {"order": "no moments", "energy_meV_per_magnetic_atom": 1.7}]}, "structure": {"cell": {"a": 4.681, "c": 16.052}, "sites": [["Y", "4c", 0, 0.5, 0], ["Y", "4e", 0, 0, 0.1617], ["Sn", "4e", 0, 0, 0.3582], ["N", "2a", 0, 0, 0]], "relaxed_in": "r²SCAN", "starting_structure": "a calculated one from the Alexandria database"}, "ground_state": {"method": "r²SCAN", "program": "dft", "energy_above_hull_meV_per_atom": 40}, "notes_on_the_results": {"notes": ["By their coarse meshes of k-points, the list's energies can be several meV off.", "The magnetic order is undecided, since the lowest states are too close to rank with confidence. One of them has no moments, and the values are for another. The pairs that N bridges at over 140° are Y–N–Y at 4.68 Å (180°) and 5.19 Å (180°). DFT often gives a metal weak moments that the real one lacks, so this one's may not be real.", "This is the lowest state found from eight collinear starts. The list's distances and energies, per Y, are from rougher runs with fewer k-points, on the structure relaxed from parallel spins. With the two compared states relaxed and with the full k-points, the best other state lies 0.7 meV per Y higher.", "Its states at the Fermi level have no value with spin–orbit coupling, since the ground state and the further runs with it and without it don't all have the same net moment, which may or may not be the coupling's doing."]}}